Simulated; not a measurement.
{"formula": "CsRb2Te2", "space_group": "Cmcm", "property": "plasma frequency and Fermi velocity", "method": {"name": "r²SCAN+rVV10", "program": "The DFT code and BoltzTraP2 26.3.1", "known_error": "In our tests on 28 metals, its plasma frequencies missed the measured ones by 13% in the median and were mostly too high, most of all in the magnets Fe and FeSn, at 1.7 and 2.6 times the measured."}, "caution": "Some of these results are doubtful; see the notes after them.", "structure": {"cell": {"a": 5.527, "b": 30.32, "c": 5.757}, "sites": [["Cs", "4c", 0, 0.1404, 0.25], ["Rb", "4c", 0, 0.4439, 0.25], ["Rb", "4c", 0, 0.7485, 0.25], ["Te", "4c", 0, 0.016, 0.25], ["Te", "4c", 0, 0.3238, 0.25]], "relaxed_in": "r²SCAN+rVV10", "starting_structure": "a calculated one from the Alexandria database"}, "values": {"plasma_frequency_eV": null, "rms_fermi_velocity_1e5_m_per_s": null, "resistivity_times_mean_free_path_1e-16_ohm_m2": null}, "ground_state": {"method": "r²SCAN+rVV10", "program": "dft", "energy_above_hull_meV_per_atom": 75, "magnetic_order": "none"}, "notes_on_the_results": {"notes": ["The sums over the Fermi surface are at 300 K, without spin–orbit coupling. The plasma frequency is Drude's, unscreened. All electrons are taken to have one mean free path λ, which isn't calculated. Correlations that make electrons heavier are left out. The figures below failed a check, so they are only a guide, and aren't given as values.", "The plasma frequency is 3.16 eV along c, 0.10 along b and 0.10 along a, with a root mean square of 1.83. The root-mean-square velocity is 10.1 × 10⁵ m/s. On their own k-mesh, these sums have 0.061 states per eV and atom at the Fermi level.", "The resistivity times λ is 55.3 × 10⁻¹⁶ Ω m² along c, 32000 along b and 33000 along a, with a harmonic mean of 165. A product of over 999 isn't given as a value, since it is only rough, and the k-mesh's noise can make it far too low.", "These figures aren't quite converged: between the two densest k-meshes that were used, the lowest, the middle and the highest plasma frequency differ by 0.04, 0.05 and 0.19 eV, and their root mean square by 6%.", "A plasma frequency under 0.2 eV may be mostly the k-mesh's noise.", "These figures fail our check of the slopes at some points, where the interpolated ones are about 10% too shallow.", "The remaining notes are on the crystal's structure and ground state.", "The crystal's relaxation began in space group P2_1/m with 10 atoms in the primitive cell, and ended within 0.03 Å of the higher symmetry of space group Cmcm.", "The ground state's bands, in r²SCAN+rVV10, touch or overlap only slightly, and that functional can close a real gap."]}, "run_times": {"this_property": ["r²SCAN+rVV10 single point with band energies, 28 runs (10 atoms, 96 k-points): from 18 s (bands at 53 k-points) to 2.0 min (bands at 1,360 k-points) on 16 vCPUs, summing to 33 min.", "BoltzTraP2, band interpolation and Boltzmann transport, 5 runs (10 atoms, 2 bands): from 2 s (53 irreducible k-points) to 27 s (2,468 irreducible k-points) on 4 vCPUs (Intel Xeon), summing to 37 s.", "BoltzTraP2, band interpolation and Boltzmann transport, 2 runs (10 atoms, 2 bands): 1.7 min (6,801 irreducible k-points) and 9.1 min (14,298 irreducible k-points) on 32 vCPUs.", "Together these used 15 vCPU-hours."]}}